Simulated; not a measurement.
{"formula": "ErFe2Ge2", "space_group": "I4/mmm", "property": "plasma frequency and Fermi velocity", "method": {"name": "r²SCAN", "program": "Our DFT code and BoltzTraP2 26.3.1", "known_error": "In our tests on 28 metals, its plasma frequencies missed the measured ones by 13% in the median and were mostly too high, most of all in the magnets Fe and FeSn, at 1.7 and 2.6 times the measured."}, "notes": ["BoltzTraP2 interpolated the bands from 556 irreducible k-points. The sums over the Fermi surface are at 300 K, without spin–orbit coupling. The plasma frequency is Drude's, unscreened. All electrons are taken to have one mean free path λ, which isn't calculated. Correlations that make electrons heavier are left out.", "These are the figures of the magnetic order that is given, and can change much with that order.", "The remaining notes are on the crystal's structure and ground state.", "Er is calculated as trivalent, with its 4f electrons held in the core, so their moment and levels are left out. Its PAW file is pslibrary's, regenerated with an added f projector that was set by agreement with VASP.", "r²SCAN can give a metal moments that are too large, or that the real one lacks, and can choose the wrong order."], "values": {"plasma_frequency_eV": 3.96, "rms_fermi_velocity_1e5_m_per_s": 5.72, "resistivity_times_mean_free_path_1e-16_ohm_m2": 19.9, "lowest_plasma_frequency_eV": 3.74, "highest_plasma_frequency_eV": 4.38, "resistivity_times_mean_free_path_along_best_axis_1e-16_ohm_m2": 18.7, "resistivity_times_mean_free_path_along_worst_axis_1e-16_ohm_m2": 20.5, "spin_polarisation_of_current_percent": 65}, "structure": {"cell": {"a": 3.887, "c": 10.851}, "sites": [["Er", "2a", 0, 0, 0], ["Fe", "4d", 0, 0.5, 0.25], ["Ge", "4e", 0, 0, 0.3867]], "relaxed_in": "r²SCAN", "starting_structure": "a calculated one from the Materials Project"}, "ground_state": {"method": "r²SCAN", "program": "our DFT code", "energy_above_hull_meV_per_atom": 0, "magnetic_order_without_4f_moments": "ferromagnetic"}, "notes_on_the_results": {"notes": ["The plasma frequency is 3.74 eV in the ab plane and 4.38 along c, with a root mean square of 3.96.", "The resistivity times λ is 20.5 × 10⁻¹⁶ Ω m² in the ab plane and 18.7 along c, with a harmonic mean of 19.9.", "The mean plasma frequency is 3.60 eV for the majority spin and 1.65 eV for the minority spin, which add in squares. In these sums the two spins have 0.14 and 0.16 states per eV and atom, with root-mean-square velocities of 7.51 and 3.30 × 10⁵ m/s. With one relaxation time, the current's spin polarisation is 65%, in favour of the majority spin."]}, "run_times": {"this_property": ["Our DFT code, r²SCAN single point with band energies (5 atoms, 1,568 k-points, bands at 89 k-points, spin-polarised): 22 s on 4 vCPUs (AMD EPYC).", "Our DFT code, r²SCAN single point with band energies, 4 runs (5 atoms, 1,568 k-points, spin-polarised): from 9 s (bands at 320 k-points) to 19 s (bands at 556 k-points) on 16 vCPUs, summing to 55 s.", "BoltzTraP2, band interpolation and Boltzmann transport, 3 runs (5 atoms, 7 bands): from 9 s (89 irreducible k-points) to 13 s (556 irreducible k-points) on 4 vCPUs (Intel Xeon), summing to 32 s.", "Together these used 18 vCPU-minutes."]}}